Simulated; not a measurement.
{"formula": "Y2Sc2BCl5", "space_group": "C2/m", "property": "relaxed structure and formation energy", "method": {"name": "r²SCAN", "program": "dft", "known_error": "On oxides and halides in our tests, it missed measured formation enthalpies by 0.07 eV per atom and volumes by 1% on average. Its competing phases and elements may have used any of our builds. Put on one zero, their energies agreed within 0.13 meV per atom in nine of ten, but about one magnetic run in fifty ended in another state."}, "notes": ["A learned potential took the relaxation's first steps, and DFT finished it. No distortion of lower symmetry was looked for, except any that an order of spins or orbitals brings, so the crystal may be unstable against one.", "The hull is built from a list of measured and predicted phases of these elements, in the same method. Most of those were relaxed by a learned potential and then loosely by DFT, which in a few left the potential's cell as it was.", "In our tests the cohesive energies of 22 transition metals missed by 0.4 eV per atom on average, and a compound carries its elements' errors in proportion.", "The states at the Fermi level are averaged over about 0.1 eV.", "A label such as Cl1 counts that element's sites, in the structure's order.", "Our list of phases has no other structure of this formula, so none was compared."], "structure": {"cell": {"a": 16.41, "b": 3.709, "c": 7.834, "beta": 103.59}, "sites": [["Y", "4i", 0.5005, 0, 0.2193], ["Sc", "4i", 0.1454, 0, 0.0756], ["B", "2a", 0, 0, 0], ["Cl", "2c", 0, 0, 0.5], ["Cl", "4i", 0.3254, 0, 0.145], ["Cl", "4i", 0.3277, 0, 0.6855]], "relaxed_in": "r²SCAN", "before_relaxation": {"source": "a calculated one from the Open Quantum Materials Database", "space_group": "C2/m", "cell": {"a": 16.554, "b": 3.71, "c": 7.903, "beta": 103}, "sites": [["Y", "4i", 0.4992, 0, 0.2175], ["Sc", "4i", 0.144, 0, 0.075], ["B", "2a", 0, 0, 0], ["Cl", "2c", 0, 0, 0.5], ["Cl", "4i", 0.3252, 0, 0.1428], ["Cl", "4i", 0.3305, 0, 0.6877]]}}, "values": {"formation_energy_eV_per_atom": -1.923, "energy_above_hull_meV_per_atom": 21, "cohesive_energy_eV_per_atom": 4.82, "band_gap_eV": 0.0, "states_at_fermi_level_per_eV_per_atom": 0.37, "unenhanced_sommerfeld_coefficient_mJ_per_K2_per_mol_of_atoms": 0.87, "density_g_per_cm3": 3.27, "volume_Å3_per_atom": 23.17, "magnetic_order": "none", "dimensions_of_bonding": 3, "is_polar": false, "nearest_neighbours_Å": {"Sc–B": 2.32, "Y–B": 2.53, "Sc–Cl": 2.6, "Y–Cl": 2.74}, "neighbours": {"Y": "2 B at 2.53 Å, 4 Cl (1 at 2.74, 1 at 2.80 and 2 at 2.88 Å), 4 Sc (2 at 3.41 and 2 at 3.45 Å) and 1 Y at 3.43 Å [YB₂Cl₄ octahedron, angles 80 to 94°]", "Sc": "1 B at 2.32 Å, 5 Cl (2 at 2.60, 2 at 2.65 and 1 at 2.87 Å) and 4 Y (2 at 3.41 and 2 at 3.45 Å) [ScBCl₅ octahedron, uneven bonds, angles 78 to 100°]", "B": "2 Sc at 2.32 Å and 4 Y at 2.53 Å", "Cl1": "4 Y at 2.88 Å", "Cl2": "3 Sc (2 at 2.65 and 1 at 2.87 Å) and 1 Y at 2.80 Å", "Cl3": "2 Sc at 2.60 Å and 1 Y at 2.74 Å"}, "shortest_distances_of_other_pairs_Å": {"Sc–Sc": 3.71}, "lowest_mixture_of_other_formulas": [{"formula": "Sc3BCl3", "space_group": "I4_132", "share_of_atoms": 0.467, "formation_energy_eV_per_atom": -1.729, "structure_is_from": "Alexandria"}, {"formula": "Y4BCl6", "space_group": "Pbam", "share_of_atoms": 0.367, "formation_energy_eV_per_atom": -2.114, "structure_is_by_analogy": true}, {"formula": "Y2Cl3", "space_group": "C2/m", "share_of_atoms": 0.167, "formation_energy_eV_per_atom": -2.172, "structure_is_from": "the Materials Project"}], "energy_above_that_mixture_meV_per_atom": 21}, "notes_on_the_results": {"notes": ["Through its 4 Cl, Y shares an edge with 1 Y, and corners with 4 Y (Y–Cl–Y 80 to 180°) and 5 Sc. Through its 5 Cl, Sc shares edges with 4 Sc, and corners with 5 Y. That count leaves out B.", "The formation energy is relative to hcp Y (ferromagnetic in r²SCAN, unlike the real metal; the moments lower that metal by about 40 meV per Y atom), hcp Sc (ferromagnetic in r²SCAN, unlike the real metal; the moments lower that metal by about 40 meV per Sc atom), α-rhombohedral B and Cl₂ molecules.", "No lower state came from starting with parallel or opposed spins."]}, "run_times": {"relaxation_and_ground_state": ["The learned potential PET-MAD, first guess at the structure, which DFT may not use (10 atoms): 18 s on 4 vCPUs (AMD EPYC).", "r²SCAN single point, 9 runs (10 atoms): from 10 s (120 k-points, light settings) to 41 s (96 k-points, spin-polarised, light settings) on 4 vCPUs (Intel Xeon), summing to 2.9 min.", "r²SCAN single point, 5 runs: from 7 s to 23 s (both of those: 20 atoms, 60 k-points, spin-polarised, light settings) on 16 vCPUs, summing to 73 s.", "r²SCAN relaxation (10 atoms, 160 k-points, 6 steps): 9 s on 16 vCPUs (Intel Xeon).", "r²SCAN single point with band energies (10 atoms, 192 k-points, bands at 282 k-points): 11 s on 16 vCPUs (Intel Xeon).", "Together these used 37 vCPU-minutes."]}}